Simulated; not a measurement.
{"subject": "A step of wet etching: the Si–N bond of Si(OH)₃–N(CH₃)₂, attacked in water by HF, with 3 further water molecules", "context": "The cluster is a free molecule that stands for one site of SiCN, with no lattice to hold it. The etchant is met in dilute HF. Clusters and etchants are crossed systematically, so this needn't be a workable etch, and one step's rate isn't a film's etch rate.", "cluster_smiles": "C[N:2](C)[Si:1](O)(O)O", "etchant_smiles": "[FH:3]", "numbered_atoms": "1 is the centre, 2 leaves it, and 3 or an atom like it attacks. Protons on N, O, S and halogens are free to move, so the names are of the starting forms.", "total_charge": 0, "method": {"search": "A learned potential (OrbMol-v2), with a correction for the solvent that we fitted to DFT, searched at random for the complexes, intermediates and saddles, with protons passing directly or by way of the other molecules. It kept only paths on which the named etchant breaks the named bond, though a water may bind the centre too, and which leave the cluster's other bonds whole. So an attack by another of the molecules, on another bond or on a capping group may be faster. Most of that search ran on a quicker network that we taught to copy the potential, which then refined the lowest. All structures are closed shells, so no path by way of radicals, or of the solid's own electrons and holes, was searched.", "structures_and_vibrations": "B3LYP-D4 in PySCF, in a C-PCM continuum of water with SMD's radii (but at least 2 Å for metals), then converged the lowest candidates, followed each saddle downhill to both its ends by relaxations in short steps, and gave the vibrations, by differences of its forces. Its basis is def2-SVP on H to F, and def2-TZVP on heavier atoms without the main groups' f functions, with diffuse functions on N, chalcogens and halogens. Every structure, vibration and energy here is from DFT or beyond. ", "energies": "Final energies are single points by PySCF, in the def2-TZVPD basis with density fitting, in SMD's continuum of water at 25 °C, with SMD18's radii for Br and I and at least 2 Å for each metal. Elements past Kr have def2's scalar-relativistic core potentials, and there is no other relativity, no spin–orbit coupling and no counterpoise correction. The second continuum is C-PCM, with 1.2 times the van der Waals radii (1.32 Å for H, and at least 2.4 Å for metals) and no surface tensions. The values in a vacuum are on the same structures. There most ions with two or more negative charges don't bind their last electrons, which only the basis holds in. CCSD(T) is a composite estimate of its basis limit in a vacuum, with ωB97M-V's solvation energy added: Hartree–Fock in quadruple zeta, MP2's correlation extrapolated from triple and quadruple zeta (both by PySCF), and Psi4's DLPNO-CCSD(T) less its local MP2 in triple zeta, with its normal cut-offs, but for a tight one on pairs and looser ones on triples. The bases are jun-cc-pV(n+d)Z for H, B to F and Al to Cl, cc-pwCVnZ for the d block, and aug-cc-pwCVnZ less its highest diffuse shell for the heavier p block, with core potentials from Cu on. The d block's outer cores and the heavier p block's d shells are correlated, and other cores are frozen. On 14 small reactions of ours, the local approximation was 0.014 eV (0.6% of their mean size) from canonical CCSD(T) on average, and at most 0.04 eV (3%), and bound every complex a little too weakly.", "charges_and_bond_orders": "Charges, Wiberg's bond orders (both in intrinsic atomic orbitals) and frontier levels are ωB97M-V's in SMD. Atoms are numbered by their lines in that point's own structure, and angles are in degrees.", "free_energies": "A free energy adds to each method's energy the zero-point and thermal terms of a rigid rotor and harmonic oscillator, with Grimme's free-rotor entropy for soft modes, at 1 mol/L. Each state is the lowest arrangement that was found for it, with no symmetry number or entropy of conformers, so values are for one bond. Changes of conformer and of hydrogen bonds, the moves of protons away from an intermediate's centre or within the reactants' and products' complexes, and a metal's uptake of water are all taken to be fast.", "barriers_and_rates": "The barrier is the largest rise in free energy along the path, from the separate reactants, their complex, or any intermediate that is reached before that rise's top. B3LYP-D4, with estimated thermal terms, judges which minima off the path are so reached. But where such a minimum seemed deep enough to raise the barrier, and its way in lay within about 30 kJ/mol of that top, ωB97M-V at 25 °C settles it for all methods. Every method's barrier is along the path that is lowest by ωB97M-V, which needn't be its own lowest. Rates are Eyring's, with no tunnelling or recrossing. The continuum is that of pure water at 25 °C at every temperature, which is a rough stand-in for a hot or concentrated bath, and its own entropy is counted in the energy. Bringing molecules together costs a gas's entropy here, so a barrier from the separate reactants probably grows too fast with temperature, by roughly 15 kJ/mol in 100 K, and these rates give no reliable activation energy."}, "known_errors": "These calculations missed their check against measurements, in every method. On 31 measured rates of molecules in water, ωB97M-V's barriers are 13 kJ/mol (17%) off on average, which is over a hundredfold in rate. It orders 49 of 53 clearly different pairs of molecules' rates rightly, but its differences are about as far off as the measured ones are large. Against 19 etch rates of Si, Ge and their compounds, each taken as one site's barrier, it's 27 kJ/mol (30%) off, and orders only 16 of 21 clear pairs rightly, so it doesn't predict selectivities. Its 22 activation energies are 30 kJ/mol (51%) too low on average. No molecule tested an oxidation, fluoride's attack on Si, or any bond of Si or Ge but Si–O, and nothing tested HfO₂, ZrO₂, a low-k film or any III–V compound but AlN. For Si–N bonds, ωB97M-V's barriers are 38 kJ/mol (40%) too low on average against six etch rates of silicon nitride, and they wrongly make it faster than silica in dilute HF. In our own tests, three new searches in place of the one, with an earlier and less thorough way of following them up, moved 102 barriers by 4 kJ/mol (6%) on average, 13 of them by over 10, and by at most 26. Converging and vibrating the structures again in a triple-zeta basis on every atom moved 21 smaller cases' barriers by 1.2 kJ/mol (1.4%) on average, and by at most 4. The forces leave out the grid's response. Adding it, on a finer grid, moved 34 structures' free energies by 0.3 kJ/mol on average (0.4% of a typical barrier), and by at most 3.", "separate_reactants": {"about": "The zero of every level is the cluster alone at 1 mol/L, and the etchant together with its waters at 1 mol/L, each in the continuum.", "cluster": {"centre": "Si4", "centre's_charge": 1.89, "centre's_neighbours": [{"atoms": "Si4–N2", "group": "N(C)(C), which leaves", "length_ang": 1.695, "bond_order": 0.79, "charge": -0.72, "hydrogen_bonds_accepted": 0}, {"atoms": "Si4–O5", "group": "OH", "length_ang": 1.651, "bond_order": 0.72, "charge": -0.92, "hydrogen_bonds_accepted": 0, "angle_from_the_leaving_atom": 117}, {"atoms": "Si4–O6", "group": "OH", "length_ang": 1.644, "bond_order": 0.74, "charge": -0.92, "hydrogen_bonds_accepted": 0, "angle_from_the_leaving_atom": 107}, {"atoms": "Si4–O7", "group": "OH", "length_ang": 1.646, "bond_order": 0.74, "charge": -0.91, "hydrogen_bonds_accepted": 0, "angle_from_the_leaving_atom": 110}], "highest_filled_eV": -8.751, "lowest_empty_eV": 0.744}, "etchant_with_its_waters": {"molecules": "HF + 3 H₂O", "highest_filled_eV": -11.694}}, "mechanism": "associative: the centre takes a new group, and the bond breaks afterwards", "lowest_path_found": [{"point": "the reactants' complex", "molecules": "SiC₂H₁₀NO₃⁺ + F⁻ + 3 H₂O", "free_energy_at_25_C_kJ_per_mol": {"ωB97M-V": -16.3, "PBE0-D3(BJ)": -20.2, "r²SCAN-D4": -27.5, "LC-ωPBE-D3(BJ)": -17.2, "ωB97M-V in C-PCM": -14.7}, "energy_without_thermal_terms_by_ωB97M-V_kJ_per_mol": -85.0, "centre": "Si4", "centre's_charge": 1.92, "centre's_neighbours": [{"atoms": "Si4–N2", "group": "NH(C)(C), which leaves", "length_ang": 1.849, "bond_order": 0.51, "charge": -0.53, "hydrogen_bonds_accepted": 0}, {"atoms": "Si4–O5", "group": "OH", "length_ang": 1.601, "bond_order": 0.85, "charge": -0.95, "hydrogen_bonds_accepted": 0, "angle_from_the_leaving_atom": 106}, {"atoms": "Si4–O6", "group": "OH", "length_ang": 1.609, "bond_order": 0.82, "charge": -0.93, "hydrogen_bonds_accepted": 0, "angle_from_the_leaving_atom": 106}, {"atoms": "Si4–O7", "group": "OH", "length_ang": 1.624, "bond_order": 0.78, "charge": -0.9, "hydrogen_bonds_accepted": 0, "angle_from_the_leaving_atom": 107}]}, {"point": "saddle 1", "what": "Between the two ends of its descents, Si4–F8 forms.", "unstable_mode_per_cm": "162i", "that_mode_mostly_changes": ["Si4–F8"], "free_energy_at_25_C_kJ_per_mol": {"ωB97M-V": -7.7, "PBE0-D3(BJ)": -0.2, "r²SCAN-D4": -13.7, "LC-ωPBE-D3(BJ)": -2.9, "ωB97M-V in C-PCM": -6.2}, "energy_without_thermal_terms_by_ωB97M-V_kJ_per_mol": -77.6, "centre": "Si4", "centre's_charge": 1.87, "centre's_neighbours": [{"atoms": "Si4–N2", "group": "NH(C)(C), which leaves", "length_ang": 1.889, "bond_order": 0.49, "charge": -0.49, "hydrogen_bonds_accepted": 0}, {"atoms": "Si4–O5", "group": "OH", "length_ang": 1.625, "bond_order": 0.79, "charge": -0.92, "hydrogen_bonds_accepted": 0, "angle_from_the_leaving_atom": 96}, {"atoms": "Si4–O6", "group": "OH", "length_ang": 1.625, "bond_order": 0.79, "charge": -0.92, "hydrogen_bonds_accepted": 0, "angle_from_the_leaving_atom": 96}, {"atoms": "Si4–O7", "group": "OH", "length_ang": 1.623, "bond_order": 0.79, "charge": -0.92, "hydrogen_bonds_accepted": 0, "angle_from_the_leaving_atom": 96}, {"atoms": "Si4–F8", "group": "F", "length_ang": 2.374, "bond_order": 0.18, "charge": -0.64, "hydrogen_bonds_accepted": 3, "angle_from_the_leaving_atom": 180}]}, {"point": "intermediate 1", "what": "an adduct", "molecules": "SiC₂H₁₀NO₃F + 3 H₂O", "free_energy_at_25_C_kJ_per_mol": {"ωB97M-V": -56.5, "PBE0-D3(BJ)": -47.1, "r²SCAN-D4": -55.7, "LC-ωPBE-D3(BJ)": -51.6, "ωB97M-V in C-PCM": -54.8}, "energy_without_thermal_terms_by_ωB97M-V_kJ_per_mol": -131.3, "centre": "Si4", "centre's_charge": 1.9, "centre's_neighbours": [{"atoms": "Si4–N2", "group": "NH(C)(C), which leaves", "length_ang": 1.973, "bond_order": 0.42, "charge": -0.48, "hydrogen_bonds_accepted": 0}, {"atoms": "Si4–O5", "group": "OH", "length_ang": 1.663, "bond_order": 0.72, "charge": -0.92, "hydrogen_bonds_accepted": 0, "angle_from_the_leaving_atom": 88}, {"atoms": "Si4–O6", "group": "OH", "length_ang": 1.674, "bond_order": 0.68, "charge": -0.88, "hydrogen_bonds_accepted": 1, "angle_from_the_leaving_atom": 88}, {"atoms": "Si4–O7", "group": "OH", "length_ang": 1.675, "bond_order": 0.68, "charge": -0.88, "hydrogen_bonds_accepted": 1, "angle_from_the_leaving_atom": 88}, {"atoms": "Si4–F8", "group": "F", "length_ang": 1.717, "bond_order": 0.51, "charge": -0.65, "hydrogen_bonds_accepted": 0, "angle_from_the_leaving_atom": 180}]}, {"point": "saddle 2", "what": "Between the two ends of its descents, Si4–N2 breaks and H20 moves from O7 to N2.", "unstable_mode_per_cm": "74i", "that_mode_mostly_changes": ["N2–Si4", "N2–H20"], "free_energy_at_25_C_kJ_per_mol": {"ωB97M-V": -38.0, "PBE0-D3(BJ)": -31.1, "r²SCAN-D4": -40.4, "LC-ωPBE-D3(BJ)": -29.6, "ωB97M-V in C-PCM": -37.2}, "energy_without_thermal_terms_by_ωB97M-V_kJ_per_mol": -96.9, "centre": "Si4", "centre's_charge": 1.97, "centre's_neighbours": [{"atoms": "Si4–N2", "group": "NH(C)(C), which leaves", "length_ang": 2.822, "bond_order": 0.09, "charge": -0.51, "hydrogen_bonds_accepted": 0}, {"atoms": "Si4–O5", "group": "OH", "length_ang": 1.617, "bond_order": 0.79, "charge": -0.94, "hydrogen_bonds_accepted": 0, "angle_from_the_leaving_atom": 80}, {"atoms": "Si4–O6", "group": "OH", "length_ang": 1.631, "bond_order": 0.74, "charge": -0.91, "hydrogen_bonds_accepted": 1, "angle_from_the_leaving_atom": 77}, {"atoms": "Si4–O7", "group": "OH", "length_ang": 1.638, "bond_order": 0.75, "charge": -0.91, "hydrogen_bonds_accepted": 0, "angle_from_the_leaving_atom": 77}, {"atoms": "Si4–F8", "group": "F", "length_ang": 1.63, "bond_order": 0.59, "charge": -0.61, "hydrogen_bonds_accepted": 0, "angle_from_the_leaving_atom": 174}], "other_changing_bonds": [{"atoms": "N2–H20", "length_ang": 2.298, "bond_order": 0}], "other_imaginary_modes_counted_as_real_per_cm": ["58i"]}, {"point": "the products' complex", "molecules": "SiH₂O₃F⁻ + C₂H₈N⁺ + 3 H₂O", "free_energy_at_25_C_kJ_per_mol": {"ωB97M-V": -75.0, "PBE0-D3(BJ)": -77.7, "r²SCAN-D4": -85.3, "LC-ωPBE-D3(BJ)": -72.5, "ωB97M-V in C-PCM": -73.0}, "energy_without_thermal_terms_by_ωB97M-V_kJ_per_mol": -140.8, "centre": "Si4", "centre's_charge": 1.93, "centre's_neighbours": [{"atoms": "Si4–N2", "group": "NH₂(C)(C), which leaves", "length_ang": 3.646, "bond_order": 0, "charge": -0.34, "hydrogen_bonds_accepted": 0}, {"atoms": "Si4–O5", "group": "O", "length_ang": 1.579, "bond_order": 0.98, "charge": -1.1, "hydrogen_bonds_accepted": 2}, {"atoms": "Si4–O6", "group": "OH", "length_ang": 1.65, "bond_order": 0.72, "charge": -0.93, "hydrogen_bonds_accepted": 0}, {"atoms": "Si4–O7", "group": "OH", "length_ang": 1.637, "bond_order": 0.74, "charge": -0.95, "hydrogen_bonds_accepted": 0}, {"atoms": "Si4–F8", "group": "F", "length_ang": 1.638, "bond_order": 0.58, "charge": -0.61, "hydrogen_bonds_accepted": 0}]}], "barrier": {"at_25_C_kJ_per_mol": {"ωB97M-V": 18.5, "PBE0-D3(BJ)": 20.0, "r²SCAN-D4": 15.3, "LC-ωPBE-D3(BJ)": 22.0, "ωB97M-V in C-PCM": 17.6}, "range_over_the_methods_kJ_per_mol": 6.7, "that_range_as_percent_of_ωB97M-V's_barrier": 36, "by_ωB97M-V_it_runs": "from intermediate 1 to saddle 2", "its_parts_by_ωB97M-V_kJ_per_mol": {"energy_in_a_vacuum": 46.4, "the_continuum": -12.1, "zero_point_energy": -11.3, "thermal_enthalpy": 2.3, "minus_T_times_entropy": -6.9}, "the_same_rise_by_the_structures'_B3LYP-D4_kJ_per_mol": 10.2}, "rates": [{"celsius": 25, "barrier_by_ωB97M-V_kJ_per_mol": 18.5, "log10_of_the_rate_per_second_with_1_mol_per_L_of_etchant": {"ωB97M-V": 9.6, "PBE0-D3(BJ)": 9.3, "r²SCAN-D4": 10.1, "LC-ωPBE-D3(BJ)": 8.9, "ωB97M-V in C-PCM": 9.7}}, {"celsius": 80, "barrier_by_ωB97M-V_kJ_per_mol": 17.6, "log10_of_the_rate_per_second_with_1_mol_per_L_of_etchant": {"ωB97M-V": 10.3, "PBE0-D3(BJ)": 9.9, "r²SCAN-D4": 10.7, "LC-ωPBE-D3(BJ)": 9.7, "ωB97M-V in C-PCM": 10.4}}], "net_reaction": {"about": "That bond's reaction with the neutral reagent, between separate molecules in the continuum with no explicit water, each at 1 mol/L but for water, which is pure. Against eight measured equilibria, ωB97M-V's net reactions are 28 kJ/mol (109%) too favourable for the four in which HF replaces a borate's OH, and 6 (47%) off on average for the rest. Against the NBS tables (Wagman et al., J. Phys. Chem. Ref. Data 11, Suppl. 2, 1982), ωB97M-V in SMD hydrates a lone HF 14 kJ/mol (43%) too weakly, and a water 4 kJ/mol (16%) too strongly, which by itself makes the side with HF too high.", "smiles": "CN(C)[Si](O)(O)O + F >> CNC + O[Si](O)(O)F", "free_energy_at_25_C_kJ_per_mol": {"ωB97M-V": -96.8, "PBE0-D3(BJ)": -93.7, "r²SCAN-D4": -102.7, "LC-ωPBE-D3(BJ)": -91.7, "CCSD(T)": -97.5, "ωB97M-V in C-PCM": -88.8}, "energy_without_thermal_terms_by_ωB97M-V_kJ_per_mol": -89.8}, "starts_in_the_search": 9866, "series": ["Si(OH)₃ bound to N, in which what changes is the group that leaves", "Si(OH)₃–N(CH₃)₂ with each etchant"], "structures_ang": {"the separate cluster": ["C -0.734 -1.609 0.202", "N -0.436 -0.232 -0.171", "C -1.621 0.531 -0.548", "Si 1.054 0.529 0.104", "O 1.184 1.485 1.444", "O 1.303 1.565 -1.148", "O 2.243 -0.597 0.274", "H 0.183 -2.155 0.464", "H -1.419 -1.657 1.071", "H -1.221 -2.142 -0.635", "H -2.350 0.585 0.283", "H -2.131 0.061 -1.409", "H -1.355 1.558 -0.833", "H 1.069 1.070 2.311", "H 1.915 2.305 -1.016", "H 2.316 -1.298 -0.391"], "the reactants' complex": ["C -0.424 -2.303 1.297", "N -0.015 -1.504 0.102", "C 0.234 -2.380 -1.082", "Si 1.358 -0.315 0.453", "O 0.870 0.564 1.699", "O 1.663 0.431 -0.940", "O 2.680 -1.196 0.790", "F -1.233 1.843 1.612", "O -0.624 3.794 -0.001", "O -0.202 1.996 -1.959", "O -2.026 0.393 -0.458", "H -0.673 -1.623 2.120", "H -1.302 -2.907 1.034", "H 0.402 -2.963 1.593", "H 0.461 -1.756 -1.954", "H 1.080 -3.047 -0.869", "H -0.668 -2.976 -1.275", "H -0.007 1.111 1.685", "H 0.987 1.040 -1.362", "H 2.776 -1.620 1.656", "H -1.857 0.953 0.343", "H 0.181 4.223 0.325", "H -0.848 3.100 0.680", "H -0.081 2.383 -2.840", "H -0.316 2.757 -1.326", "H -1.586 0.888 -1.177", "H -0.834 -0.889 -0.143"], "saddle 1": ["C -0.074 2.668 1.465", "N 0.880 1.546 1.210", "C 1.415 1.007 2.496", "Si 0.202 0.220 0.049", "O 1.569 -0.656 -0.009", "O -0.106 1.233 -1.184", "O -1.010 -0.251 1.020", "F -0.648 -1.444 -1.416", "O -1.152 0.089 -3.438", "O 1.491 -2.889 -1.587", "O -2.569 -2.293 0.091", "H 0.431 3.436 2.065", "H -0.939 2.278 2.016", "H -0.400 3.092 0.510", "H 1.869 1.828 3.066", "H 0.587 0.573 3.069", "H 2.165 0.238 2.284", "H 1.624 -1.487 -0.542", "H -0.465 0.900 -2.042", "H -1.633 -0.971 0.756", "H -1.012 -0.680 -2.830", "H 1.680 1.953 0.710", "H -0.506 -0.024 -4.151", "H 1.413 -3.714 -1.083", "H 0.570 -2.528 -1.644", "H -3.438 -2.006 -0.227", "H -1.943 -2.117 -0.657"], "intermediate 1": ["C -1.065 1.640 -0.947", "N -0.806 0.254 -0.476", "C -1.729 -0.693 -1.156", "Si -0.727 0.056 1.486", "O -2.323 0.519 1.526", "O 0.504 1.192 1.484", "O -0.293 -1.542 1.240", "F -0.655 -0.117 3.192", "O 1.487 -2.644 -0.563", "O 2.611 1.625 -0.245", "O 1.782 -0.315 -2.061", "H -0.346 2.327 -0.492", "H -2.084 1.934 -0.666", "H -0.966 1.677 -2.042", "H -2.761 -0.466 -0.864", "H -1.482 -1.720 -0.869", "H -1.627 -0.582 -2.245", "H -2.704 0.561 2.415", "H 0.837 1.407 2.367", "H -0.175 -2.045 2.060", "H 3.416 1.414 0.250", "H 0.135 0.018 -0.824", "H 0.861 -2.265 0.098", "H 2.270 -2.894 -0.051", "H 1.873 1.480 0.394", "H 1.783 -1.163 -1.562", "H 2.182 0.342 -1.448"], "saddle 2": ["C -0.985 -1.816 1.806", "N -0.922 -0.924 0.653", "C -2.234 -0.568 0.122", "Si 0.892 1.230 0.843", "O 1.878 0.010 1.236", "O 0.468 1.256 -0.732", "O -0.263 1.606 1.943", "F 1.826 2.554 1.027", "O 0.811 -0.891 -2.403", "O 0.255 3.569 -2.040", "O 2.091 -2.145 -0.337", "H -1.474 -1.301 2.649", "H 0.032 -2.091 2.120", "H -1.555 -2.746 1.605", "H -2.798 0.010 0.874", "H -2.115 0.063 -0.771", "H -2.847 -1.450 -0.150", "H 1.948 -0.807 0.668", "H 0.402 2.136 -1.197", "H -0.949 0.925 2.017", "H -0.382 -1.373 -0.086", "H -0.058 -1.273 -2.600", "H 0.622 -0.091 -1.856", "H 1.078 4.085 -2.022", "H -0.407 4.152 -1.635", "H 3.014 -2.323 -0.571", "H 1.673 -1.796 -1.164"], "the products' complex": ["C -0.334 -0.577 2.624", "N -0.452 -0.796 1.165", "C -1.526 -1.729 0.763", "Si 0.658 2.412 -0.165", "O -0.671 1.563 -0.088", "O 0.752 3.732 0.821", "O 2.050 1.617 0.165", "F 0.825 3.009 -1.681", "O 0.692 -1.269 -2.707", "O -1.461 0.321 -2.270", "O 1.981 -1.052 -0.347", "H -1.276 -0.155 2.999", "H 0.487 0.127 2.809", "H -0.129 -1.532 3.125", "H -1.512 -1.833 -0.329", "H -1.359 -2.707 1.234", "H -2.494 -1.322 1.085", "H -0.595 0.148 0.683", "H -0.008 4.331 0.832", "H 2.083 0.648 -0.038", "H 0.455 -1.129 0.790", "H -0.117 -0.702 -2.587", "H 0.353 -2.160 -2.882", "H -1.582 0.981 -2.968", "H -1.182 0.841 -1.454", "H 1.565 -1.195 -1.240", "H 2.799 -1.572 -0.339"]}, "run_times": ["search by a learned potential (OrbMol-v2) plus a model of solvation (27 atoms): 719 s on 32 vCPUs (Intel Xeon).", "convergence of saddles, with the descents to their ends, by B3LYP-D4 in C-PCM water, in PySCF, 2 runs (27 atoms): 542 to 860 s each on 8 vCPUs (AMD EPYC).", "relaxation of the lowest candidates by B3LYP-D4 in C-PCM water, in PySCF, 3 runs (27 atoms): 425 to 523 s each on 8 vCPUs (AMD EPYC, Intel Xeon).", "vibrations by B3LYP-D4 in C-PCM water, in PySCF, 6 runs (16 to 27 atoms): 126 to 674 s each on 16 vCPUs (AMD EPYC, Intel Xeon).", "search by a learned potential (OrbMol-v2) plus a model of solvation, 2 runs (11 to 16 atoms): 71 to 238 s each on 16 vCPUs (AMD EPYC).", "relaxation of the lowest candidates by B3LYP-D4 in C-PCM water, in PySCF, 5 runs (2 to 16 atoms): 12 to 198 s each on 4 vCPUs (AMD EPYC).", "vibrations by B3LYP-D4 in C-PCM water, in PySCF, 4 runs (2 to 11 atoms): 7 to 113 s each on 4 vCPUs (AMD EPYC).", "search by a learned potential (OrbMol-v2) plus a model of solvation, 3 runs (2 to 10 atoms): 11 to 142 s each on 4 vCPUs (AMD EPYC).", "def2-TZVPD single points in PySCF, in four functionals in SMD water, and in ωB97M-V also in C-PCM and a vacuum, 10 runs (2 to 27 atoms): 11 to 1,091 s each on 4 vCPUs (AMD EPYC, Intel Xeon)."]}